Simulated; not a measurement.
{"formula": "CeRu4Sb12", "space_group": "Im-3", "property": "a calculation that gave no result", "of": "relaxed structure and ground state", "method": {"name": "vdW-DF2", "program": "VASP 6.6.1", "in_general": "The crystal is relaxed with density functional theory in VASP, a plane-wave PAW code, using vdW-DF2, a nonlocal van der Waals functional, with spin. DFT starts from a learned potential's guess (PET-MAD or PET-OMat) where that lies near the starting structure, and from the starting structure too where the guess goes far. A few collinear magnetic orders are tried wherever a moment survives, and the relaxation keeps the starting symmetry unless such an order lowers it. All this is at 0 K, for perfectly ordered crystals, without zero-point energy, spin–orbit coupling or a Hubbard U. VASP gives the energies, forces and stresses, and our own optimiser moves the atoms and the cell, with the stress corrected for the finite cutoff."}, "notes": ["Its times may leave out other runs that it had begun."], "structure": {"relaxed_in": null, "starting_structure": "a calculated one from the Materials Project", "before_relaxation": {"space_group": "Im-3", "cell": {"a": 9.377}, "sites": [["Ce", "2a", 0, 0, 0], ["Ru", "8c", 0.25, 0.25, 0.25], ["Sb", "24g", 0, 0.158, 0.3383]]}}, "notes_on_the_results": {"notes": ["The electrons did not reach self-consistency."]}, "run_times": {"this_calculation": ["VASP, vdW-DF2 single point, 6 runs (17 atoms): from 14 min (3×3×3 k-mesh, spin-polarised, light settings) to 90 min (5×5×5 k-mesh, spin-polarised) on 32 vCPUs, summing to 3.1 h.", "The learned potential PET-OMat, finite-difference Hessian to precondition DFT's relaxation, 2 runs (17 atoms): 8 to 9 s each on 4 vCPUs.", "VASP, vdW-DF2 relaxation, with its SCF unconverged, 3 runs (17 atoms, spin-polarised): from 87 min to 2.2 h (both of those: 5×5×5 k-mesh) on 32 vCPUs, summing to 5.4 h.", "VASP, check of an input that wasn't run, unfinished, 4 runs: 1 to 2 s each on 32 vCPUs, summing to 7 s.", "VASP, vdW-DF2 relaxation (17 atoms, 4×4×4 k-mesh, spin-polarised, 6 steps): 1.8 h on 32 vCPUs (Intel Xeon).", "VASP, vdW-DF2 single point, with its SCF unconverged, 4 runs (34 atoms, 32 k-points, spin-polarised, light settings): 3.0 to 9.7 h each on 32 vCPUs (AMD EPYC), summing to 25 h.", "Together these used 1120 vCPU-hours."]}}